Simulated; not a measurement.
{"formula": "Ca3AsN", "space_group": "Pnma", "property": "surface energy and band edges", "of": {"face": "(0 1 0)", "terminations": ["CaAs, with Ca at 2.18 Å beneath it as cut", "Ca, with N at 0.19 Å beneath it as cut"]}, "method": {"name": "r²SCAN on a slab", "program": "dft"}, "notes": ["The cut breaks 13.4 Ca–As (3.06 to 3.38 Å) and 4.5 Ca–N (2.39 Å) bonds per nm², besides 4.5 Ca–As (3.77 Å) contacts, for the two new faces together.", "The slab's two sides differ, so its energy and stress are their means, and any pair of numbers is in the order of the terminations.", "The slab is bare and stoichiometric. A learned potential (PET-OMat) chose its cut.", "The remaining notes are on the crystal's structure and ground state.", "The gap in r²SCAN is typically 20 to 30% too narrow, by our tests."], "caution": "Some of these results are doubtful; see the notes after them.", "values": {"mean_surface_energy_J_per_m2": null, "ionisation_energy_eV": null, "electron_affinity_eV": null}, "structure": {"cell": {"a": 6.699, "b": 9.502, "c": 6.701}, "sites": [["Ca", "4c", 0.0062, 0.25, 0.0396], ["Ca", "8d", 0.2186, 0.0204, 0.7186], ["As", "4c", 0.4834, 0.25, -0.0019], ["N", "4a", 0, 0, 0]], "relaxed_in": "r²SCAN", "starting_structure": "a measured one from the Crystallography Open Database", "slab": {"atoms": 60, "thickness_A": 28.5, "surface_cell": {"a": 6.7, "b": 6.7, "gamma": 90.0}}}, "ground_state": {"method": "r²SCAN", "program": "dft", "energy_above_hull_meV_per_atom": 0, "magnetic_order": "none"}, "notes_on_the_results": {"notes": ["As cut, the slab has an electric field inside, from a polar cut or from charge that passes between its sides, and it wasn't relaxed. Another termination of this face needn't have one. Such a field tilts a slab's levels, and makes its energy depend on its thickness. So its figures are unreliable, and none is given as a value."], "on_the_method": {"known_error": "None applies, since it gives no value."}}, "run_times": {"this_property": ["The learned potential PET-OMat, first guess at the structure, which DFT may not use (20 atoms): 10 s on 4 vCPUs (AMD EPYC).", "The learned potential PET-OMat, screening and relaxations of candidate slabs, 4 runs (at most 128 atoms): from 64 s (1 face) to 9.7 min (12 faces) on 16 vCPUs, summing to 14 min.", "r²SCAN relaxation in a fixed cell, 2 runs (40 atoms, 6 k-points, cell with vacuum): 73 s (6 steps) and 1.9 min (5 steps) on 4 vCPUs.", "r²SCAN relaxation in a fixed cell (80 atoms, 4 k-points, cell with vacuum, 5 steps): 76 s on 16 vCPUs (AMD EPYC).", "r²SCAN single point, 5 runs: from 16 s (20 atoms, 90 k-points) to 2.7 min (40 atoms, 15 k-points, cell with vacuum) on 4 vCPUs, summing to 4.7 min.", "r²SCAN single point (40 atoms, 15 k-points, cell with vacuum): 37 s on 16 vCPUs (AMD EPYC).", "r²SCAN single point (80 atoms, 9 k-points, cell with vacuum): 5 s on one H100 GPU.", "r²SCAN relaxation in a fixed cell, 3 runs (cell with vacuum): from 65 s (60 atoms, 12 k-points, 6 steps) to 2.2 min (120 atoms, 6 k-points, 5 steps) on 16 vCPUs (AMD EPYC), summing to 4.7 min.", "r²SCAN single point, 6 runs (cell with vacuum): from 35 s (60 atoms, 15 k-points) to 2.8 min (60 atoms, 81 k-points) on 16 vCPUs (AMD EPYC), summing to 7.5 min.", "r²SCAN single point, 3 runs: from 11 s (20 atoms, 3×3×3 k-mesh) to 55 s (40 atoms, 6 k-points, cell with vacuum) on 4 vCPUs (AMD EPYC), summing to 2.0 min.", "r²SCAN single point with band energies, 3 runs (bands at 14 k-points, cell with vacuum): from 83 s (60 atoms, 15 k-points) to 4.0 min (120 atoms, 9 k-points) on 16 vCPUs (AMD EPYC), summing to 6.8 min.", "r²SCAN single point with band energies, 2 runs (20 atoms, bands at 1 k-point): 12 s (3×3×3 k-mesh) and 18 s (32 k-points) on 4 vCPUs (AMD EPYC).", "HSE06 single point (20 atoms, 32 k-points): 28 s on 32 vCPUs (AMD EPYC).", "HSE06 single point, 3 runs (cell with vacuum): from 1.8 min (40 atoms, 6 k-points) to 4.8 min (80 atoms, 4 k-points) on 16 vCPUs (AMD EPYC), summing to 8.6 min.", "Together these used 13 vCPU-hours and 5 s of an H100.", "These runs were for 4 cuts of its faces together."]}}